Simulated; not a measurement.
{"formula": "Sc4In5Al2", "space_group": "P2/m", "property": "relaxed structure and formation energy", "method": {"name": "r²SCAN", "program": "dft", "known_error": "On alloys and other crystals with few anions or none in our tests, it missed measured formation enthalpies by 0.05 eV per atom and volumes by 1.5% on average. Its competing phases and elements may have used any of our builds. Put on one zero, their energies agreed within 0.13 meV per atom in nine of ten, but about one magnetic run in fifty ended in another state."}, "notes": ["A learned potential took the relaxation's first steps, and DFT finished it. No distortion of lower symmetry was looked for, except any that an order of spins or orbitals brings, so the crystal may be unstable against one.", "The hull is built from a list of measured and predicted phases of these elements, in the same method. Most of those were relaxed by a learned potential and then loosely by DFT, which in a few left the potential's cell as it was.", "In our tests the cohesive energies of 22 transition metals missed by 0.4 eV per atom on average, and a compound carries its elements' errors in proportion.", "The states at the Fermi level are averaged over about 0.1 eV.", "A label such as Sc1 counts that element's sites, in the structure's order.", "The formation energy is relative to hcp Sc (ferromagnetic in r²SCAN, unlike the real metal; the moments lower that metal by about 40 meV per Sc atom), tetragonal In and fcc Al.", "Our list of phases has no other structure of this formula, so none was compared."], "caution": "Some of these results are doubtful; see the notes after them.", "structure": {"cell": {"a": 7.572, "b": 3.233, "c": 9.711, "beta": 94.71}, "sites": [["Sc", "2m", 0.2373, 0, 0.5578], ["Sc", "2m", 0.3301, 0, 0.1205], ["In", "1b", 0, 0.5, 0], ["In", "2n", 0.0624, 0.5, 0.3095], ["In", "2n", 0.3208, 0.5, 0.8372], ["Al", "2n", 0.4372, 0.5, 0.3706]], "relaxed_in": "r²SCAN", "before_relaxation": {"source": "a calculated one from the Alexandria database", "space_group": "P2/m", "cell": {"a": 7.628, "b": 3.242, "c": 9.739, "beta": 94.67}, "sites": [["Sc", "2m", 0.2401, 0, 0.5603], ["Sc", "2m", 0.3255, 0, 0.1242], ["In", "1b", 0, 0.5, 0], ["In", "2n", 0.0601, 0.5, 0.3121], ["In", "2n", 0.3256, 0.5, 0.8409], ["Al", "2n", 0.4356, 0.5, 0.3704]]}}, "values": {"formation_energy_eV_per_atom": -0.48, "energy_above_hull_meV_per_atom": 21, "cohesive_energy_eV_per_atom": 3.69, "band_gap_eV": 0.0, "states_at_fermi_level_per_eV_per_atom": 0.45, "unenhanced_sommerfeld_coefficient_mJ_per_K2_per_mol_of_atoms": 1.07, "density_g_per_cm3": 5.66, "volume_Å3_per_atom": 21.54, "magnetic_order": "antiferromagnetic", "kind_of_order_is_decided_in_this_method": true, "net_moment_μB_per_formula_unit": 0.0, "dimensions_of_bonding": 3, "is_polar": false, "nearest_neighbours_Å": {"Al–Al": 2.61, "In–Al": 2.84, "Sc–Al": 2.94, "In–In": 3.0}, "neighbours": {"Sc1": "4 Al (2 at 2.94 and 2 at 2.98 Å), 6 In (2 at 3.11, 2 at 3.15 and 2 at 3.18 Å) and 3 Sc (2 at 3.23 and 1 at 3.68 Å)", "Sc2": "2 Al at 2.97 Å, 8 In at 3.10 to 3.27 Å and 3 Sc (2 at 3.23 and 1 at 3.62 Å)", "In1": "6 In (2 at 3.00, 2 at 3.01 and 2 at 3.23 Å) and 4 Sc at 3.12 Å", "In2": "1 Al at 2.85 Å, 4 In (1 at 3.00, 1 at 3.13 and 2 at 3.23 Å) and 6 Sc (2 at 3.11, 2 at 3.15 and 2 at 3.27 Å)", "In3": "1 Al at 2.84 Å, 4 In (1 at 3.01, 1 at 3.13 and 2 at 3.23 Å) and 6 Sc (2 at 3.10, 2 at 3.18 and 2 at 3.19 Å)", "Al": "3 Al (1 at 2.61 and 2 at 3.23 Å), 2 In at 2.84 and 2.85 Å and 6 Sc (2 at 2.94, 2 at 2.97 and 2 at 2.98 Å)"}, "lowest_mixture_of_other_formulas": [{"formula": "ScIn2", "space_group": "Cmmm", "share_of_atoms": 0.545, "formation_energy_eV_per_atom": -0.467, "structure_is_from": "the Materials Project"}, {"formula": "ScAl2", "space_group": "Fd-3m", "share_of_atoms": 0.273, "formation_energy_eV_per_atom": -0.53, "structure_is_from": "the Materials Project"}, {"formula": "ScIn", "space_group": "P4/mmm", "share_of_atoms": 0.182, "formation_energy_eV_per_atom": -0.556, "structure_is_from": "the Materials Project"}], "energy_above_that_mixture_meV_per_atom": 21}, "notes_on_the_results": {"notes": ["The relaxed crystal is itself among the listed phases, one from Alexandria.", "DFT often gives a metal weak moments that the real one lacks, so this one's may not be real."]}, "run_times": {"relaxation_and_ground_state": ["The learned potential PET-MAD, first guess at the structure, which DFT may not use (11 atoms): 18 s on 4 vCPUs (AMD EPYC).", "r²SCAN single point, 2 runs (11 atoms): 13 s (140 k-points, light settings) and 21 s (48 k-points, spin-polarised) on 4 vCPUs.", "r²SCAN single point, 23 runs (spin-polarised): from 6 s (11 atoms, 144 k-points, light settings) to 37 s (22 atoms, 180 k-points) on 16 vCPUs (AMD EPYC), summing to 7.8 min.", "r²SCAN relaxation (11 atoms, 160 k-points, spin-polarised, 6 steps): 29 s on 16 vCPUs (AMD EPYC).", "r²SCAN single point with band energies (22 atoms, 180 k-points, bands at 168 k-points, spin-polarised): 81 s on 16 vCPUs (AMD EPYC).", "Together these used 2.6 vCPU-hours."]}}